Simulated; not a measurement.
{"series": "Core levels after adsorption of the radicals CH3, NH2, OH and F on bare W(110)", "what_changes": "the element", "about": "These values are gathered from the members' own records, and the series may have further members that aren't given here. A pair of members is compared in the methods that have both. The methods disagree on it if two put it in opposite orders, each by more than any stated margin, and it's otherwise too close to tell if one is within that margin. Signs are counted likewise. A percentage is null where the mean size is within the margin. Agreement between methods doesn't show that they're right.", "quantities": [{"quantity": "shift from the substrate's own line, of a surface atom that the species has changed, in eV", "methods_and_checks": ["Plane-wave PAW DFT in VASP 6.6.1, as the difference of total energies with and without a core hole, corrected on a surface for the hole's periodic images. Each functional takes the same structure, which r²SCAN+rVV10 in our DFT code relaxed, mostly from a learned potential's proposal. Each element's binding energies are tied to one measured line, so the functionals' agreement on their size shows little, and it's their changes between members that test them. The runs have a frozen core, and on our test molecules r²SCAN's 2p shifts of Al, Si, P and S were on average 6 to 7% larger than all-electron PySCF's, by up to 0.6 eV, and some metals' were off by as large a share or more. A small shift whose initial- and final-state parts nearly cancel can be off by a larger one. A member with unlike atoms of an element gives the sort that its note names. Unless the quantity names an element, that atom can be of another element from one member to the next, as the one that binds comes first. Outside metals each face has its own zero, its vacuum level, so a change of binding energy between faces includes that of their potentials, and spectra wouldn't show it as it stands. Members can differ in their site and coverage, and their own records have the known errors."], "members": [{"member": "NH2", "note": "4f7/2 of surface W bonded to 10 W, and to N of the species; its sort is unchecked against measurements", "r²SCAN": -0.1, "RPBE": -0.1, "PBEsol": -0.09}, {"member": "OH", "note": "4f7/2 of surface W bonded to 10 W, and to O of the species; its sort is unchecked against measurements", "r²SCAN": -0.03, "RPBE": -0.03, "PBEsol": -0.02}, {"member": "F", "note": "4f7/2 of surface W bonded to 10 W, and to F of the species; its sort is unchecked against measurements", "r²SCAN": 0.03, "RPBE": 0.03, "PBEsol": 0.04}], "agreement": {"margin": 0.1, "all methods": {"on_each_member's_sign": {"agree": 0, "disagree": 0, "too_close_to_tell": 3}, "on_each_pair's_order": {"agree": 1, "disagree": 0, "too_close_to_tell": 2}}, "RPBE against r²SCAN": {"on_each_member's_sign": {"agree": 0, "disagree": 0, "too_close_to_tell": 3}, "on_each_pair's_order": {"agree": 1, "disagree": 0, "too_close_to_tell": 2}, "mean_difference": 0.0, "mean_absolute_difference_as_percent_of_the_mean_size": null, "mean_absolute_difference_in_changes_between_members_as_percent_of_their_mean_size": null}, "PBEsol against r²SCAN": {"on_each_member's_sign": {"agree": 0, "disagree": 0, "too_close_to_tell": 3}, "on_each_pair's_order": {"agree": 1, "disagree": 0, "too_close_to_tell": 2}, "mean_difference": 0.01, "mean_absolute_difference_as_percent_of_the_mean_size": null, "mean_absolute_difference_in_changes_between_members_as_percent_of_their_mean_size": null}}}]}